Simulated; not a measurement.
{"formula": "Cd", "space_group": "P6_3/mmc", "property": "sound speeds, the Debye temperature, and rough estimates of the thermal conductivity", "method": {"name": "Christoffel's equation for sound, starting from the crystal as relaxed in LAK", "program": "VASP 6.6.1", "run_in": "LAK", "by_quantity": ["Debye temperature, longitudinal speed of sound, transverse speed of sound: LAK, from the elastic constants"], "in_general": "The elastic constants, from strained cells in the ground state's own method, give the speeds and the Debye temperature. Cahill's model gives the conductivity of a glass, and Slack's formula a rough one for the crystal, with no scattering calculated and the anharmonicity guessed from Poisson's ratio. In our test on 51 measured crystals, with r²SCAN's elastic constants, Slack's was typically off by a factor of 2.6, either way. The ground state's own program gives the stresses. Our own scripts fit the elastic constants to them, and apply the published formulas."}, "values": {"longitudinal_sound_speed_of_a_polycrystal_in_km/s": 2.5, "shear_sound_speed_of_a_polycrystal_in_km/s": 1.43, "Debye_mean_of_the_sound_speeds_in_km/s": 1.42, "highest_sound_speed_in_any_direction_in_km/s": 3.57, "lowest_sound_speed_in_any_direction_in_km/s": 1.04, "acoustic_impedance_of_a_polycrystal_in_MRayl": 18.5, "Debye_temperature_from_the_elastic_constants_in_K": 144, "least_lattice_thermal_conductivity_at_300_K_by_Cahill's_model_in_W/(m_K)": 0.34, "lattice_thermal_conductivity_at_300_K_by_Slack's_formula_in_W/(m_K)": null}, "structure": {"cell": {"a": 3.043, "c": 6.282}, "sites": [["Cd", "2c", "1/3", "2/3", 0.25]], "relaxed_in": "LAK", "starting_structure": "a measured one from the Crystallography Open Database"}, "notes_on_the_results": {"notes": ["Sound, from the elastic constants by VASP's LAK: in a polycrystal 2.50 km/s lengthwise and 1.43 in shear, from a bulk modulus of 25.9 GPa, a shear modulus of 15.2 GPa and a density of 7.41 g/cm³. Its acoustic impedance is 18.5 MRayl.", "The three waves' speeds in km/s are 3.57, 2.05 and 1.12 along a; 1.42, 1.12 and 1.12 along c. Over all directions they range from 1.04 to 3.57.", "Debye temperature: 144 K, from a mean speed of 1.42 km/s, which is over the single crystal's directions and weights the slowest waves most.", "Cahill's model gives 0.34 W/(m K) at 300 K for the conductivity that its lattice would have as a glass, which is roughly the least that it could have.", "In LAK it is a metal, whose electrons carry and scatter heat, so Slack's estimate is left out."]}, "run_times": {"this_calculation": ["The learned potential PET-OMat, finite-difference Hessian to precondition DFT's relaxation, 4 runs (2 atoms): 1 to 7 s each on 4 vCPUs (Intel Xeon), summing to 16 s.", "VASP, LAK relaxation in a fixed cell for the elastic constants, 2 runs (2 atoms, 9,477 k-points, 1 step): 69 to 71 s each on 16 vCPUs (AMD EPYC).", "VASP, LAK relaxation in a fixed cell for the elastic constants, 2 runs (2 atoms, 9,477 k-points): 29 min (7 steps) and 52 min (15 steps) on 32 vCPUs.", "Together these used 44 vCPU-hours."]}}